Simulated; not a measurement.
{"formula": "SrCuOsO5", "space_group": "C2/c", "property": "magnetic ground state among collinear orders", "method": {"name": "r²SCAN", "program": "dft", "known_error": "On oxides and halides that come out as metals without a U in our tests, it told rightly whether a magnet has a net moment or is an antiferromagnet in 25 of 44, and gave moments to 32 of 38 that have no magnetic order. Its competing phases and elements may have used any of our builds. Put on one zero, their energies agreed within 0.13 meV per atom in nine of ten, but about one magnetic run in fifty ended in another state."}, "notes": ["The moments are spins alone, and a site's is that within a sphere whose radius is about 0.4 of its atom's shortest bond. That holds only a third to three quarters of a 4d or 5d ion's spin.", "A label such as O1 counts that element's sites, in the structure's order.", "The values with spin–orbit coupling rest on a further run, with no atom moved and the spins started along c. All the others leave it out.", "The polarisation is averaged over about 0.1 eV.", "r²SCAN binds monovalent Cu in oxides too weakly against divalent Cu and the metal, by about 0.1 eV for each Cu atom in our test against measurement. So it makes Cu₂O unstable against CuO and Cu, though the real one is stable.", "Without a U, r²SCAN can turn an insulating oxide or halide with moments into a metal.", "The magnetic orders were compared without spin–orbit coupling, which is strong on Os, and can change which is lowest.", "r²SCAN can give a metal moments that are too large, or that the real one lacks, and can choose the wrong order."], "caution": "Some of these results are doubtful; see the notes after them.", "values": {"magnetic_order": "ferromagnetic", "kind_of_order_is_decided_in_this_method": false, "net_moment_μB_per_formula_unit": 1.0, "magnetisation_T": 0.11, "site_moments_μB": {"Cu": -0.12, "Os": 0.49, "O1": 0.07, "O2": 0.07}, "spin_polarisation_at_fermi_level_percent": 91, "with_spin_orbit": {"sizes_of_spin_moments_μB": {"Os": 0.43}, "net_spin_moment_μB_per_formula_unit": 0.9}, "without_it_on_the_same_k_points": {"sizes_of_spin_moments_μB": {"Os": 0.49}, "net_spin_moment_μB_per_formula_unit": 1.0}, "list_of_orders": [{"order": "parallel spins", "energy_meV_per_magnetic_atom": 0}, {"order": "spins opposed in all of the Cu–Os pairs at 3.45 Å, all at 3.57 Å, half of the Os–Os pairs at 3.65 Å and none at 5.73 Å", "energy_meV_per_magnetic_atom": 1.6}, {"order": "spins opposed in half of the Os–Os pairs at 3.65 Å and half at 5.73 Å (0.4 μB on Os)", "energy_meV_per_magnetic_atom": 6.3}, {"order": "spins opposed in all of the Os–Os pairs at 3.65 Å and all at 5.73 Å (no moment on Cu and 0.3 μB on Os)", "energy_meV_per_magnetic_atom": 13.0}]}, "structure": {"cell": {"a": 6.59, "b": 9.372, "c": 7.304, "beta": 111.95}, "sites": [["Sr", "4e", 0, 0.3326, 0.25], ["Cu", "4e", 0, 0.6874, 0.25], ["Os", "4a", 0, 0, 0], ["O", "4e", 0, 0.0654, 0.25], ["O", "8f", 0.0922, 0.188, 0.5912], ["O", "8f", 0.2077, 0.446, 0.9257]], "relaxed_in": "r²SCAN", "starting_structure": "a calculated one from the Alexandria database"}, "ground_state": {"method": "r²SCAN", "program": "dft", "energy_above_hull_meV_per_atom": 22}, "notes_on_the_results": {"notes": ["By their coarse meshes of k-points, the list's energies can be several meV off.", "The magnetic order is undecided, since the lowest states are too close to rank with confidence. One of them has opposed spins and no net moment, and the values are for another. The pairs that O bridges at over 140° are Os–O–Os at 3.65 Å (143°).", "This is the lowest state found from 13 collinear starts. The list's distances and energies, per Os, are from rougher runs with fewer k-points, on the structure relaxed from parallel spins. With the two compared states relaxed and with the full k-points, the best other state lies 0.3 meV per Os higher. The list leaves out further states, from +6.7 up.", "The minority spin has a gap of 0.27 eV, with the Fermi level within 0.05 eV of its upper edge."]}}